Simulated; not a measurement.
{"formula": "Mg3CdTe4", "space_group": "P-43m", "property": "phonon spectrum", "method": {"name": "harmonic phonons by finite displacements in r²SCAN+rVV10", "program": "The DFT code for the forces and phonopy 4.13 for the interpolation, with our own scripts for the force constants and sums", "known_error": "In our tests of r²SCAN on insulators without moments, the highest optical frequency at Γ, without any longitudinal shift, was typically 1.3% from the measured one (91 crystals) and the entropy at 298 K 1.2% (62), with nine in ten within about 6 and 4%, but one soft polar mode was 30% too low."}, "notes": ["The force constants are from frozen waves at 5 distinct wavevectors, on a superlattice that is at least 18 Å across.", "The LO–TO splitting is from Born charges and ε∞ found by perturbation theory with r²SCAN.", "The optical frequencies at Γ are without the shift of the longitudinal modes.", "The sums over the modes are given whether or not the crystal survives to each temperature, and leave out anharmonicity and thermal expansion.", "An instability between the calculated wavevectors could be missed, as could a weak one to a uniform strain.", "The Debye temperature is that of a Debye spectrum with the same mean frequency, and can lie far from the usual one, which rests on the sound waves.", "The dispersion's lines are in the reciprocal axes of the conventional cell, and run from Γ up to the wave that doubles the primitive cell. A point with * is interpolated, which is least sure for the lowest branches, and can make a real mode imaginary. At ζ = 0 the longitudinal modes have their shift for that direction.", "The values leave out spin–orbit coupling.", "The remaining notes are on the crystal's structure and ground state.", "The gap in r²SCAN+rVV10 is typically 20 to 30% too narrow, by our tests.", "With spin–orbit coupling a gap in r²SCAN+rVV10 is usually too narrow, so it needn't be nearer the real one than the gap without."], "structure": {"cell": {"a": 6.458}, "sites": [["Mg", "3c", 0, 0.5, 0.5], ["Cd", "1a", 0, 0, 0], ["Te", "4e", 0.253, 0.253, 0.253]], "relaxed_in": "r²SCAN+rVV10", "starting_structure": "an ordered model of a disordered alloy, made by putting other elements into a structure from the Materials Project or the Crystallography Open Database and relaxing it with the learned potential PET-OMat"}, "values": {"has_imaginary_modes": false, "highest_frequency_cm-1": 287, "optical_frequencies_at_gamma_cm-1": [44, 44, 44, 56, 56, 56, 124, 124, 127, 140, 140, 140, 233, 233, 233, 244, 244, 244, 273, 273, 273], "highest_longitudinal_frequency_at_gamma_cm-1": 287, "frequencies_at_zone_boundary_cm-1": {"R": [31, 31, 31, 38, 38, 40, 40, 40, 117, 117, 117, 123, 141, 141, 141, 240, 240, 240, 246, 246, 260, 260, 260, 280], "X": [37, 37, 45, 45, 53, 69, 69, 70, 81, 89, 117, 118, 138, 138, 153, 234, 238, 238, 241, 241, 254, 254, 266, 287], "M": [38, 38, 43, 45, 52, 68, 68, 70, 101, 102, 102, 108, 140, 140, 151, 238, 240, 240, 243, 244, 257, 257, 257, 270]}, "dispersion_cm-1": {"(ζ, 0, 0)": {"ζ = 0": [0, 0, 0, 44, 44, 44, 56, 56, 56, 124, 124, 127, 140, 140, 146, 233, 233, 233, 244, 244, 265, 273, 273, 287], "ζ = 1/8*": [11, 11, 23, 45, 45, 46, 57, 57, 57, 121, 123, 125, 140, 140, 148, 233, 233, 233, 244, 244, 266, 271, 271, 287], "ζ = 1/4*": [22, 22, 42, 47, 47, 52, 61, 61, 62, 113, 121, 122, 139, 139, 150, 234, 234, 234, 243, 243, 265, 265, 266, 287], "ζ = 3/8*": [32, 32, 47, 47, 50, 66, 66, 67, 67, 101, 118, 119, 138, 138, 152, 234, 236, 236, 242, 242, 258, 258, 266, 287], "ζ = 1/2": [37, 37, 45, 45, 53, 69, 69, 70, 81, 89, 117, 118, 138, 138, 153, 234, 238, 238, 241, 241, 254, 254, 266, 287]}, "(ζ, ζ, 0)": {"ζ = 0": [0, 0, 0, 44, 44, 44, 56, 56, 56, 124, 124, 127, 140, 140, 146, 233, 233, 233, 244, 244, 265, 273, 273, 287], "ζ = 1/8*": [11, 19, 33, 45, 47, 48, 56, 58, 62, 120, 121, 123, 140, 140, 148, 233, 233, 234, 244, 244, 264, 269, 271, 285], "ζ = 1/4*": [22, 37, 46, 47, 53, 58, 62, 64, 72, 111, 112, 119, 140, 140, 150, 234, 234, 237, 244, 244, 261, 262, 265, 279], "ζ = 3/8*": [32, 43, 46, 49, 52, 61, 66, 73, 87, 104, 106, 114, 140, 140, 150, 236, 237, 241, 245, 245, 258, 258, 259, 272], "ζ = 1/2": [38, 38, 43, 45, 52, 68, 68, 70, 101, 102, 102, 108, 140, 140, 151, 238, 240, 240, 243, 244, 257, 257, 257, 270]}, "(ζ, ζ, ζ)": {"ζ = 0": [0, 0, 0, 44, 44, 44, 56, 56, 56, 124, 124, 127, 140, 140, 146, 233, 233, 233, 244, 244, 265, 273, 273, 287], "ζ = 1/8*": [15, 15, 42, 45, 45, 53, 55, 63, 63, 119, 119, 121, 140, 140, 149, 233, 234, 234, 244, 244, 263, 269, 269, 284], "ζ = 1/4": [28, 28, 44, 44, 51, 54, 69, 69, 83, 112, 112, 114, 140, 140, 150, 235, 238, 238, 243, 243, 261, 261, 262, 278], "ζ = 3/8*": [33, 33, 40, 40, 43, 44, 53, 53, 107, 114, 114, 117, 141, 141, 146, 238, 240, 240, 245, 245, 258, 258, 261, 277], "ζ = 1/2": [31, 31, 31, 38, 38, 40, 40, 40, 117, 117, 117, 123, 141, 141, 141, 240, 240, 240, 246, 246, 260, 260, 260, 280]}}, "density_of_states": {"bin_width_cm-1": 20, "percent_of_modes": [0, 7, 19, 9, 3, 11, 6, 7, 0, 0, 0, 10, 17, 9, 1]}, "mean_frequency_cm-1": 146, "mean_frequency_by_element_cm-1": {"Mg": 228, "Cd": 94, "Te": 97}, "debye_temperature_of_the_mean_frequency_K": 279, "widest_gap_cm-1": 80, "branch_groups": [{"branches": 12, "range_cm-1": [0, 127], "kinetic_energy_percent": {"Te": 78, "Cd": 13}}, {"branches": 3, "range_cm-1": [138, 153], "kinetic_energy_percent": {"Te": 53, "Cd": 47}}, {"branches": 5, "range_cm-1": [233, 246], "kinetic_energy_percent": {"Mg": 84, "Te": 16}}, {"branches": 4, "range_cm-1": [254, 287], "kinetic_energy_percent": {"Mg": 93}}], "zero_point_energy_meV_per_atom": 27.1, "vibrational_free_energy_meV_per_atom": {"50 K": 26, "100 K": 19, "200 K": -7, "298 K": -43, "600 K": -198, "1000 K": -464}, "vibrational_entropy_J_per_K_mol_atoms": {"50 K": 7.8, "100 K": 17.2, "200 K": 31.1, "298 K": 40.3, "600 K": 57.2, "1000 K": 69.8}, "isochoric_heat_capacity_J_per_K_mol_atoms": {"50 K": 10.3, "100 K": 17.1, "200 K": 22.2, "298 K": 23.6, "600 K": 24.6, "1000 K": 24.8}, "isochoric_specific_heat_at_298_K_J_per_g_K": 0.272, "mean_on_site_force_constant_N_per_m": {"Mg": 81, "Cd": 76, "Te": 97}, "rms_displacement_along_one_axis_at_298_K_Å": {"Mg": 0.146, "Cd": 0.153, "Te": 0.134}, "rms_displacement_along_one_axis_at_0_K_Å": {"Mg": 0.064, "Cd": 0.049, "Te": 0.044}}, "ground_state": {"method": "r²SCAN+rVV10", "program": "dft", "energy_above_hull_meV_per_atom": 2, "magnetic_order": "none"}, "notes_on_the_results": {"notes": ["The zone's boundary is listed only where a wave doubles the cell. The softest mode there has 55% of its kinetic energy on Te and 41% on Cd. Cd moves furthest."]}, "run_times": {"this_property": ["r²SCAN+rVV10 single point (8 atoms, 128 k-points): 16 s on 4 vCPUs (AMD EPYC).", "r²SCAN+rVV10 single point, 20 runs: from 9 s (8 atoms, 128 k-points) to 55 s (32 atoms, 32 k-points) on 16 vCPUs (AMD EPYC), summing to 9.1 min.", "r²SCAN DFPT permittivity and Born charges with their ground state (8 atoms, 54 k-points, 54-point k-mesh for the density and further k-points of its own for the field's response): 31 s on 4 vCPUs (AMD EPYC).", "phonopy, phonon spectrum and thermal properties from given force constants (8 atoms): 1 s on 4 vCPUs (Intel Xeon).", "phonopy, phonon density of states from given force constants (8 atoms): 2 s on 4 vCPUs (Intel Xeon).", "phonopy, phonon dispersion from given force constants (8 atoms): 1 s on 4 vCPUs (Intel Xeon).", "Together these used 2.5 vCPU-hours."]}}